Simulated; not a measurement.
{"formula": "CsCu2AtCl2", "space_group": "P2_1/m", "property": "electric field gradients and quadrupole couplings", "method": {"name": "r²SCAN+rVV10", "program": "dft", "known_error": "In our tests on 74 crystals, 83 quadrupole couplings of various elements lay typically 10% from the measured ones, and within 25% four times in five, though small ones can be far off."}, "notes": ["The gradients are for atoms at rest. Vzz is the tensor's principal value of largest size. A coupling is the size of eQVzz/h, for the isotope's tabulated quadrupole moment Q (Stone, IAEA, INDC(NDS)-0833, 2021). A site's number counts its element's sites in the structure's order.", "Spin–orbit coupling is left out, which can move the gradients at and beside At. In our tests it moved some heavy elements' by next to nothing, and Bi's in Bi₂Se₃ by over half.", "We haven't compared a gradient at At with measurement, so the known error doesn't cover it.", "The remaining notes are on the crystal's structure and ground state.", "Nearly all the compounds of At from which the hull is built are copies of like elements' compounds, so a missing competing phase is likelier than usual.", "Spin–orbit coupling, left out unless a result names it, is strong in At. In our r²SCAN tests it raised four astatides' formation energies by 0.2 eV per At atom, lowered KAtF₄'s by as much, and narrowed the astatides' gaps by up to 0.9 eV.", "r²SCAN+rVV10 puts Cu's and Ag's filled d levels too high, so such a compound's gap is typically 1 to 2 eV too narrow, and can close.", "With spin–orbit coupling a gap in r²SCAN+rVV10 is usually too narrow, so it needn't be nearer the real one than the gap without."], "caution": "Some of these results are doubtful; see the notes after them.", "values": {"sites": {"Cs": {"Vzz_1e21_V_per_m2": 2.39, "asymmetry": 0.52, "isotope": "133Cs", "quadrupole_coupling_size_MHz": 0.199, "highest_NQR_line_MHz": 0.041}, "Cu": {"Vzz_1e21_V_per_m2": 2.88, "asymmetry": 0.5, "Vzz_axis": "at 84° to its shortest bond (to Cl)", "isotope": "63Cu", "quadrupole_coupling_size_MHz": 15.3, "highest_NQR_line_MHz": 7.96}, "At": {"Vzz_1e21_V_per_m2": 78.2, "asymmetry": 0.34}, "Cl1": {"Vzz_1e21_V_per_m2": 7.37, "asymmetry": 0.94, "isotope": "35Cl", "quadrupole_coupling_size_MHz": 14.6, "highest_NQR_line_MHz": 8.28}, "Cl2": {"Vzz_1e21_V_per_m2": 8.51, "asymmetry": 0.69, "isotope": "35Cl", "quadrupole_coupling_size_MHz": 16.8, "highest_NQR_line_MHz": 9.06}}}, "structure": {"cell": {"a": 7.365, "b": 5.473, "c": 8.98, "beta": 111.35}, "sites": [["Cs", "2e", 0.1748, 0.25, 0.3802], ["Cu", "4f", 0.3903, 0.5072, 0.8571], ["At", "2e", 0.7302, 0.25, 0.924], ["Cl", "2e", 0.1173, 0.25, 0.7431], ["Cl", "2e", 0.6382, 0.25, 0.3676]], "relaxed_in": "r²SCAN+rVV10", "starting_structure": "a guess, made by putting other elements into another crystal's structure, with its cell estimated from like compounds, by learned potentials and a fit to DFT's volumes"}, "ground_state": {"method": "r²SCAN+rVV10", "program": "dft", "energy_above_hull_meV_per_atom": 0, "magnetic_order": "none"}, "notes_on_the_results": {"notes": ["By Löwdin's projections, Cu's d orbitals hold 9.88 electrons, and dxy + dx²−y² − (dxz + dyz)/2 − dz² is +0.01, with z along the axis of Vzz. These counts move charge from anions to cations, so they compare only between sites with like neighbours, and to about 0.03 electron. A positive imbalance makes Vzz more positive, but uneven p orbitals, which aren't counted, often outweigh it.", "Where the asymmetry is near 1, Vzz's sign and axis say little."]}, "run_times": {"this_property": ["r²SCAN+rVV10 single point with electric field gradients (12 atoms, 120 k-points): 25 s on 16 vCPUs (Intel Xeon).", "r²SCAN+rVV10 single point (12 atoms, 120 k-points): 27 s on 16 vCPUs (Intel Xeon).", "Together these used 14 vCPU-minutes."]}}